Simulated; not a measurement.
{"material": "La₀.₅Bi₀.₅ScO₃/K₀.₅Na₀.₅NbO₃ on KTaO₃(001)", "family": "junctions of perovskite oxides", "design": {"substrate": "KTaO3", "face": "001", "first": "La0.5Bi0.5ScO3", "second": "K0.5Na0.5NbO3"}, "junction": "La₀.₅Bi₀.₅ScO₃/K₀.₅Na₀.₅NbO₃ on KTaO₃(001)", "structure": "perovskite", "substrate": "KTaO₃", "face": "(001)", "method": {"program": "dft", "version": "0.2.0 for most permittivities and relaxations of superlattices", "settings": "PAW at 520 eV. Each layer is relaxed in r²SCAN as a strained bulk crystal. Its band edges are those of a dielectric-dependent hybrid, which is PBE0 with its share of exact exchange set once to the inverse of the layer's electronic permittivity in r²SCAN. r²SCAN adds the shifts from a finer k-mesh and from spin–orbit coupling. The potentials at the atoms of an r²SCAN superlattice line up the two layers, whose middles are held while the interfaces relax, and the barriers are the mean of its two interfaces'."}, "check_against_measurements": {"summary": "The barrier for holes was compared with five measured junctions (Schafranek et al., 2011; Treske et al., 2015; Baniecki et al., 2017; Kim et al., 2019; Hoffmann et al., 2026), which are too few for a verdict. Two of the five are photoemission values that their authors think 0.3 and 0.4 eV too small, and two more junctions were left out since laboratories disagree. Its mean error was 0.58 eV in a value, more than the measured values' mean size of 0.34 eV, and 0.43 eV in a change between two junctions, which beats predicting no change (0.73 eV) only through one of the five. Two barriers calculated as 1.1 eV were measured as 0.16 and 0.30 eV, and one calculated as −0.54 eV as 0.15 eV. HSE06, which hadn't been chosen beforehand, did better on the same five, with 0.37 eV in a value and 0.16 eV in a change. The barrier for electrons did worse than predicting no change, with a mean error of 1.2 eV on six junctions, whose values were derived from valence offsets and gaps, or from tunnelling fits that their authors call underestimates (Kim et al., 2017 and 2019; Cho et al., 2021). Alloys and the gaps are unchecked.", "properties": {"barrier for holes": {"bar": "missed, with too few cases, an error in a change of 0.43 eV, against a bar of 0.35 and 0.73 for predicting no change, and an error in a value of 0.58 eV, against a bar of 0.17", "least_change_taken_as_resolved": "0.75 eV"}}, "failed": {"barrier for electrons": "an error in a change of 0.83 eV, against a bar of 0.13 and 0.27 for predicting no change"}}, "warnings": "An alloy is one small ordered cell, the interfaces are undoped, and the atoms don't vibrate. Whether a layer could be grown, or would relax its strain, separate or take another structure, is untested. Each bulk layer keeps a centre of inversion, so a ferroelectric is calculated unpolarised. The superlattice's free planes can polarise. In five junctions with a titanate, barring their moves in the plane changed the r²SCAN line-up by up to 0.05 eV. Relaxed in the DFT code's r²SCAN, eleven alloys' lattice constants lay from 0.1% below to 0.8% above the interpolated ones, so an alloy's strains can be out by that much. Two B cations in equal amounts are in rock-salt order, whose gap may be far from a random alloy's. The layers share an AO plane at one interface and a BO₂ plane at the other, and the barriers are the mean of the two. Those planes leave no charge even where the cations' valences differ, so any electron gas is left out.", "definitions": "The barrier for electrons is the second layer's conduction edge less the first's, and that for holes is the first's valence edge less the second's. Of the four methods, the last is the result, and the only one that the check against measurements speaks of. The substrate only sets the lattice in the plane. Strain is positive under tension, against a lattice that in an alloy is interpolated linearly between calculated ones.", "barriers_from_the_first_layer_into_the_second_eV": {"r²SCAN": {"electrons": -2.223, "holes": 0.694}, "HSE06": {"electrons": -2.295, "holes": 0.927}, "dielectric-dependent hybrid": {"electrons": -2.29, "holes": 0.806}, "that hybrid with spin–orbit coupling": {"electrons": -1.655, "holes": 0.803}}, "calculated_alignment": "staggered (type II)", "layers": [{"material": "La₀.₅Bi₀.₅ScO₃", "is_an_ordered_model_of_an_alloy": true, "strains_along_the_cell_vectors_in_the_plane_percent": [-1.26, -1.26], "principal_strains_in_the_plane_percent": [-1.26, -1.26], "strain_along_the_growth_percent": 1.3, "mean_bonds_A": {"Sc–O": 2.103}, "mean_B_O_B_angles_degrees": {"in the plane": 145.6, "across the plane": 147.8}, "electronic_permittivity_r2scan": 5.33, "share_of_exact_exchange": 0.188, "orbitals_of_the_edges_r2scan": {"valence": {"O 2p": 0.793, "La 5d": 0.007, "La 4f": 0.01, "Bi 6s": 0.169, "Bi 6p": 0.013}, "conduction": {"O 2s": 0.06, "O 2p": 0.147, "Sc 3d": 0.205, "La 5d": 0.021, "La 4f": 0.029, "Bi 6p": 0.523}}, "gap_eV": {"r²SCAN": 3.513, "HSE06": 4.235, "dielectric-dependent hybrid": 4.488, "that hybrid with spin–orbit coupling": 3.815}, "structure_before_relaxing_A": {"symbols": ["O", "O", "O", "O", "O", "O", "O", "O", "O", "O", "O", "O", "Sc", "Sc", "Sc", "Sc", "La", "Bi", "La", "Bi"], "cell": [[5.643, 0.0, 0.0], [0.0, 5.643, 0.0], [0.0, 0.0, 8.143715]], "positions": [[1.269675, 1.551825, -0.203599], [4.091175, 1.269675, 0.203599], [1.551825, 4.373325, -0.203599], [4.373325, 4.091175, 0.203599], [0.282142, 0.0, 2.035929], [2.539358, 2.8215, 2.035929], [1.269675, 1.551825, 4.275456], [4.091175, 1.269675, 3.868259], [1.551825, 4.373325, 4.275456], [4.373325, 4.091175, 3.868259], [-0.282142, 0.0, 6.107786], [3.103642, 2.8215, 6.107786], [0.0, 0.0, 0.0], [2.8215, 2.8215, 0.0], [0.0, 0.0, 4.071857], [2.8215, 2.8215, 4.071857], [2.8215, 0.0, 2.035929], [0.0, 2.8215, 2.035929], [2.8215, 0.0, 6.107786], [0.0, 2.8215, 6.107786]]}, "structure_after_relaxing_A": {"symbols": ["O", "O", "O", "O", "O", "O", "O", "O", "O", "O", "O", "O", "Sc", "Sc", "Sc", "Sc", "La", "Bi", "La", "Bi"], "cell": [[5.643, 0.0, 0.0], [0.0, 5.643, 0.0], [0.0, 0.0, 8.186711]], "positions": [[1.116437, 1.708642, 7.680388], [3.897071, 1.088256, 0.344234], [1.745929, 4.554744, 7.842477], [4.526563, 3.934358, 0.506323], [0.52047, 0.182985, 2.046678], [2.204415, 2.948554, 2.046678], [1.116437, 1.708642, 4.599678], [3.897071, 1.088256, 3.749122], [1.745929, 4.554744, 4.437589], [4.526563, 3.934358, 3.587033], [5.12253, -0.182985, 6.140033], [3.438585, 2.694446, 6.140033], [0.0, -0.0, 0.0], [2.8215, 2.8215, 0.0], [0.0, -0.0, 4.093356], [2.8215, 2.8215, 4.093356], [2.864973, -0.220115, 2.046678], [-0.058001, 2.636999, 2.046678], [2.778027, 0.220115, 6.140033], [0.058001, 3.006001, 6.140033]]}}, {"material": "K₀.₅Na₀.₅NbO₃", "is_an_ordered_model_of_an_alloy": true, "strains_along_the_cell_vectors_in_the_plane_percent": [1.27, 1.27], "principal_strains_in_the_plane_percent": [1.27, 1.27], "strain_along_the_growth_percent": 0.64, "mean_bonds_A": {"Nb–O": 1.991}, "mean_B_O_B_angles_degrees": {"in the plane": 179.0, "across the plane": 179.9}, "electronic_permittivity_r2scan": 5.61, "share_of_exact_exchange": 0.178, "orbitals_of_the_edges_r2scan": {"valence": {"O 2p": 1.0}, "conduction": {"Nb 4d": 0.999}}, "gap_eV": {"r²SCAN": 1.984, "HSE06": 2.867, "dielectric-dependent hybrid": 3.005, "that hybrid with spin–orbit coupling": 2.963}, "structure_before_relaxing_A": {"symbols": ["O", "O", "O", "O", "O", "O", "O", "O", "O", "O", "O", "O", "Nb", "Nb", "Nb", "Nb", "K", "Na", "K", "Na"], "cell": [[5.643, 0.0, 0.0], [0.0, 5.643, 0.0], [0.0, 0.0, 7.820362]], "positions": [[1.269675, 1.551825, -0.195509], [4.091175, 1.269675, 0.195509], [1.551825, 4.373325, -0.195509], [4.373325, 4.091175, 0.195509], [0.28215, 0.0, 1.95509], [2.53935, 2.8215, 1.95509], [1.269675, 1.551825, 4.10569], [4.091175, 1.269675, 3.714672], [1.551825, 4.373325, 4.10569], [4.373325, 4.091175, 3.714672], [-0.28215, 0.0, 5.865271], [3.10365, 2.8215, 5.865271], [0.0, 0.0, 0.0], [2.8215, 2.8215, 0.0], [0.0, 0.0, 3.910181], [2.8215, 2.8215, 3.910181], [2.8215, 0.0, 1.95509], [0.0, 2.8215, 1.95509], [2.8215, 0.0, 5.865271], [0.0, 2.8215, 5.865271]]}, "structure_after_relaxing_A": {"symbols": ["O", "O", "O", "O", "O", "O", "O", "O", "O", "O", "O", "O", "Nb", "Nb", "Nb", "Nb", "K", "Na", "K", "Na"], "cell": [[5.643, 0.0, 0.0], [0.0, 5.643, 0.0], [0.0, 0.0, 7.93035]], "positions": [[1.398856, 1.422641, 7.928393], [4.244969, 1.423462, 0.000267], [1.398031, 4.219538, 7.930082], [4.244144, 4.220359, 0.001957], [0.001367, 0.001319, 1.982587], [2.819584, 2.820453, 1.982587], [1.398856, 1.422641, 3.967132], [4.244969, 1.423462, 3.964908], [1.398031, 4.219538, 3.965442], [4.244144, 4.220359, 3.963218], [5.641633, -0.001319, 5.947762], [2.823416, 2.822547, 5.947762], [0.0, 0.0, 0.0], [2.8215, 2.8215, -0.0], [0.0, 0.0, 3.965175], [2.8215, 2.8215, 3.965175], [2.821451, 9e-06, 1.982587], [0.000101, 2.821574, 1.982587], [2.821549, -9e-06, 5.947762], [-0.000101, 2.821426, 5.947762]]}}], "superlattice": {"thicknesses_A": {"K₀.₅Na₀.₅NbO₃": 21.8, "La₀.₅Bi₀.₅ScO₃": 26.6}, "atoms_held": [1, 3, 6, 8, 11, 14, 17, 20, 23, 26, 29, 31, 34, 36, 39, 42, 45, 48, 51, 53, 56, 59, 63, 66, 70, 73, 76, 79, 82, 85, 89, 92, 95, 98, 102, 105, 108, 111, 115, 118], "structure_before_relaxing_A": {"symbols": ["O", "O", "O", "O", "O", "O", "O", "O", "O", "O", "O", "O", "O", "O", "O", "O", "O", "O", "O", "O", "O", "O", "O", "O", "O", "O", "O", "O", "O", "O", "O", "O", "O", "Nb", "Nb", "Nb", "Nb", "Nb", "Nb", "Nb", "Nb", "Nb", "Nb", "Nb", "K", "K", "K", "Na", "Na", "Na", "K", "K", "Na", "Na", "Na", "O", "O", "O", "O", "O", "O", "O", "O", "O", "O", "O", "O", "O", "O", "O", "O", "O", "O", "O", "O", "O", "O", "O", "O", "O", "O", "O", "O", "O", "O", "O", "O", "O", "O", "O", "O", "O", "O", "O", "Sc", "Sc", "Sc", "Sc", "Sc", "Sc", "Sc", "Sc", "Sc", "Sc", "Sc", "Sc", "Sc", "La", "La", "La", "Bi", "Bi", "Bi", "La", "La", "La", "La", "Bi", "Bi", "Bi"], "cell": [[5.643, 0.0, 0.0], [0.0, 5.643, 0.0], [0.0, 0.0, 48.415273]], "positions": [[1.398856, 1.422641, 48.413316], [1.398856, 1.422641, 7.928393], [1.398856, 1.422641, 15.858743], [4.244969, 1.423462, 7.930617], [4.244969, 1.423462, 15.860967], [1.398031, 4.219538, 48.415006], [1.398031, 4.219538, 7.930082], [1.398031, 4.219538, 15.860432], [4.244144, 4.220359, 7.932307], [4.244144, 4.220359, 15.862657], [0.001367, 0.001319, 1.982587], [0.001367, 0.001319, 9.912937], [0.001367, 0.001319, 17.843287], [2.819584, 2.820453, 1.982587], [2.819584, 2.820453, 9.912937], [2.819584, 2.820453, 17.843287], [1.398856, 1.422641, 3.967132], [1.398856, 1.422641, 11.897482], [1.398856, 1.422641, 19.827832], [4.244969, 1.423462, 3.964908], [4.244969, 1.423462, 11.895258], [4.244969, 1.423462, 19.825608], [1.398031, 4.219538, 3.965442], [1.398031, 4.219538, 11.895792], [1.398031, 4.219538, 19.826142], [4.244144, 4.220359, 3.963218], [4.244144, 4.220359, 11.893568], [4.244144, 4.220359, 19.823918], [5.641633, 5.641681, 5.947762], [5.641633, 5.641681, 13.878112], [2.823416, 2.822547, 5.947762], [2.823416, 2.822547, 13.878112], [2.823416, 2.822547, 21.808462], [-0.0, -0.0, 0.0], [-0.0, -0.0, 7.93035], [-0.0, -0.0, 15.8607], [2.8215, 2.8215, 7.93035], [2.8215, 2.8215, 15.8607], [-0.0, -0.0, 3.965175], [-0.0, -0.0, 11.895525], [-0.0, -0.0, 19.825875], [2.8215, 2.8215, 3.965175], [2.8215, 2.8215, 11.895525], [2.8215, 2.8215, 19.825875], [2.821451, 9e-06, 1.982587], [2.821451, 9e-06, 9.912937], [2.821451, 9e-06, 17.843287], [0.000101, 2.821574, 1.982587], [0.000101, 2.821574, 9.912937], [0.000101, 2.821574, 17.843287], [2.821549, 5.642991, 5.947762], [2.821549, 5.642991, 13.878112], [5.642899, 2.821426, 5.947762], [5.642899, 2.821426, 13.878112], [5.642899, 2.821426, 21.808462], [1.116437, 1.708642, 23.348817], [1.116437, 1.708642, 31.535528], [1.116437, 1.708642, 39.722239], [3.897071, 1.088256, 24.199374], [3.897071, 1.088256, 32.386085], [3.897071, 1.088256, 40.572796], [3.897071, 1.088256, 0.344234], [1.745929, 4.554744, 23.510906], [1.745929, 4.554744, 31.697617], [1.745929, 4.554744, 39.884328], [4.526563, 3.934358, 24.361463], [4.526563, 3.934358, 32.548174], [4.526563, 3.934358, 40.734885], [4.526563, 3.934358, 0.506323], [0.52047, 0.182985, 25.901818], [0.52047, 0.182985, 34.088529], [0.52047, 0.182985, 42.27524], [2.204415, 2.948554, 25.901818], [2.204415, 2.948554, 34.088529], [2.204415, 2.948554, 42.27524], [1.116437, 1.708642, 28.454818], [1.116437, 1.708642, 36.641529], [1.116437, 1.708642, 44.82824], [3.897071, 1.088256, 27.604262], [3.897071, 1.088256, 35.790973], [3.897071, 1.088256, 43.977684], [1.745929, 4.554744, 28.292729], [1.745929, 4.554744, 36.47944], [1.745929, 4.554744, 44.666151], [4.526563, 3.934358, 27.442173], [4.526563, 3.934358, 35.628884], [4.526563, 3.934358, 43.815595], [5.12253, 5.460015, 21.808462], [5.12253, 5.460015, 29.995173], [5.12253, 5.460015, 38.181884], [5.12253, 5.460015, 46.368595], [3.438585, 2.694446, 29.995173], [3.438585, 2.694446, 38.181884], [3.438585, 2.694446, 46.368595], [-0.0, -0.0, 23.85514], [-0.0, -0.0, 32.041851], [-0.0, -0.0, 40.228562], [2.8215, 2.8215, 23.85514], [2.8215, 2.8215, 32.041851], [2.8215, 2.8215, 40.228562], [2.8215, 2.8215, -0.0], [-0.0, -0.0, 27.948496], [-0.0, -0.0, 36.135207], [-0.0, -0.0, 44.321918], [2.8215, 2.8215, 27.948496], [2.8215, 2.8215, 36.135207], [2.8215, 2.8215, 44.321918], [2.864973, 5.422885, 25.901818], [2.864973, 5.422885, 34.088529], [2.864973, 5.422885, 42.27524], [5.584999, 2.636999, 25.901818], [5.584999, 2.636999, 34.088529], [5.584999, 2.636999, 42.27524], [2.778027, 0.220115, 21.808462], [2.778027, 0.220115, 29.995173], [2.778027, 0.220115, 38.181884], [2.778027, 0.220115, 46.368595], [0.058001, 3.006001, 29.995173], [0.058001, 3.006001, 38.181884], [0.058001, 3.006001, 46.368595]]}, "structure_after_relaxing_A": {"symbols": ["O", "O", "O", "O", "O", "O", "O", "O", "O", "O", "O", "O", "O", "O", "O", "O", "O", "O", "O", "O", "O", "O", "O", "O", "O", "O", "O", "O", "O", "O", "O", "O", "O", "Nb", "Nb", "Nb", "Nb", "Nb", "Nb", "Nb", "Nb", "Nb", "Nb", "Nb", "K", "K", "K", "Na", "Na", "Na", "K", "K", "Na", "Na", "Na", "O", "O", "O", "O", "O", "O", "O", "O", "O", "O", "O", "O", "O", "O", "O", "O", "O", "O", "O", "O", "O", "O", "O", "O", "O", "O", "O", "O", "O", "O", "O", "O", "O", "O", "O", "O", "O", "O", "O", "Sc", "Sc", "Sc", "Sc", "Sc", "Sc", "Sc", "Sc", "Sc", "Sc", "Sc", "Sc", "Sc", "La", "La", "La", "Bi", "Bi", "Bi", "La", "La", "La", "La", "Bi", "Bi", "Bi"], "cell": [[5.643, 0.0, 0.0], [0.0, 5.643, 0.0], [0.0, 0.0, 48.415273]], "positions": [[1.230746, 1.478391, 47.997664], [1.398856, 1.422641, 7.928393], [1.343919, 1.444672, 15.782642], [4.244969, 1.423462, 7.930617], [4.195273, 1.410843, 15.894995], [1.62308, 4.449522, 48.018985], [1.398031, 4.219538, 7.930082], [1.363191, 4.227103, 15.835404], [4.244144, 4.220359, 7.932307], [4.215392, 4.208868, 15.930094], [0.143164, 0.085658, 1.950857], [0.001367, 0.001319, 9.912937], [0.113732, 0.051586, 17.850875], [2.585299, 2.797631, 2.050714], [2.819584, 2.820453, 9.912937], [2.604591, 2.761568, 17.835051], [1.333375, 1.447846, 4.070503], [1.398856, 1.422641, 11.897482], [1.302678, 1.471064, 20.100411], [4.19851, 1.396375, 3.917679], [4.244969, 1.423462, 11.895258], [4.06821, 1.187688, 19.75794], [1.371674, 4.255264, 4.016805], [1.398031, 4.219538, 11.895792], [1.65199, 4.382542, 20.015572], [4.241404, 4.213884, 3.879215], [4.244144, 4.220359, 11.893568], [4.461211, 3.996932, 19.515406], [5.589748, 5.627107, 5.95564], [5.641633, 5.641681, 13.878112], [2.805048, 2.836623, 5.955898], [2.823416, 2.822547, 13.878112], [3.223349, 2.815439, 21.714513], [-0.013677, 0.00925, 0.049889], [0.0, 0.0, 7.93035], [0.119904, 0.017536, 15.861729], [2.8215, 2.8215, 7.93035], [2.927058, 2.821782, 15.871881], [0.127462, 0.018518, 4.015877], [0.0, 0.0, 11.895525], [-0.008513, 0.113733, 19.85159], [2.95009, 2.824183, 3.924594], [2.8215, 2.8215, 11.895525], [2.938045, 2.966028, 19.822227], [2.85755, -0.026854, 2.002723], [2.821451, 9e-06, 9.912937], [2.846489, 0.008437, 17.794623], [0.133684, 2.849244, 2.133192], [0.000101, 2.821574, 9.912937], [0.151324, 2.910754, 17.708721], [2.857246, 5.645143, 5.962763], [2.821549, 5.642991, 13.878112], [5.794274, 2.839535, 6.008046], [5.642899, 2.821426, 13.878112], [5.688312, 3.017236, 21.916905], [1.224458, 1.611167, 23.348104], [1.116437, 1.708642, 31.535528], [1.120769, 1.703282, 39.710162], [3.922378, 1.076736, 24.054132], [3.897071, 1.088256, 32.386085], [3.89659, 1.087616, 40.571366], [4.066595, 1.070377, -0.041941], [1.789993, 4.573871, 23.561931], [1.745929, 4.554744, 31.697617], [1.743487, 4.550058, 39.87799], [4.512044, 3.955052, 24.359722], [4.526563, 3.934358, 32.548174], [4.523058, 3.936504, 40.742901], [4.66671, 3.892291, 0.149546], [0.5176, 0.147013, 25.894143], [0.52047, 0.182985, 34.088529], [0.518331, 0.160426, 42.255654], [2.213274, 2.949312, 25.891134], [2.204415, 2.948554, 34.088529], [2.205671, 2.941826, 42.259816], [1.13144, 1.704916, 28.464636], [1.116437, 1.708642, 36.641529], [1.157389, 1.655598, 44.816015], [3.901549, 1.093325, 27.585451], [3.897071, 1.088256, 35.790973], [3.900893, 1.063144, 44.024802], [1.754266, 4.557966, 28.28072], [1.745929, 4.554744, 36.47944], [1.765998, 4.56101, 44.596286], [4.53402, 3.937767, 27.4207], [4.526563, 3.934358, 35.628884], [4.542735, 3.914949, 43.832491], [5.278084, 5.403534, 21.713397], [5.12423, 5.460522, 29.988185], [5.12253, 5.460015, 38.181884], [5.222274, 5.349788, 46.359546], [3.444354, 2.696657, 29.990111], [3.438585, 2.694446, 38.181884], [3.360506, 2.782887, 46.341438], [0.06145, 0.008979, 23.868659], [0.0, 0.0, 32.041851], [0.000821, 0.004288, 40.219594], [2.771408, 2.81913, 23.845282], [2.8215, 2.8215, 32.041851], [2.819038, 2.818545, 40.222192], [2.864922, 2.846599, 0.012429], [0.009028, 0.013571, 27.937486], [0.0, 0.0, 36.135207], [0.035507, 0.010963, 44.272222], [2.823988, 2.823939, 27.940076], [2.8215, 2.8215, 36.135207], [2.778404, 2.803944, 44.306207], [2.88327, 5.435688, 25.870417], [2.864973, 5.422885, 34.088529], [2.871135, 5.418875, 42.276993], [5.573944, 2.696354, 25.859822], [5.584999, 2.636999, 34.088529], [5.577717, 2.659876, 42.280074], [2.789249, 0.236825, 21.951036], [2.77933, 0.220148, 29.988389], [2.778027, 0.220115, 38.181884], [2.760974, 0.20475, 46.294357], [0.063637, 3.006827, 29.992164], [0.058001, 3.006001, 38.181884], [-0.077747, 3.088669, 46.462694]]}}, "run_times": ["r²SCAN relaxation of a strained layer in the DFT code, 4 runs (20 atoms): 26 to 69 s each on 16 vCPUs (AMD EPYC, Intel Xeon).", "r²SCAN bands and permittivity of a strained layer in the DFT code, 2 runs (20 atoms): 88 to 128 s each on 16 vCPUs (AMD EPYC, Intel Xeon).", "r²SCAN, HSE06, dielectric-dependent hybrid and spin–orbit levels of a strained layer in the DFT code, 2 runs (20 atoms): 136 to 175 s each on 16 vCPUs (AMD EPYC).", "r²SCAN relaxation of the superlattice (120 atoms): 391 s on 16 vCPUs (Intel Xeon)."]}